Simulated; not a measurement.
{"formula": "C19H13ClF2N2O2", "space_group": "P-1", "property": "relaxed structure and formation energy", "method": {"name": "r²SCAN+rVV10", "program": "dft", "known_error": "On molecular and organic crystals with hydrogen in our tests, none with a Hubbard U, it put 14 formation energies 0.1 eV per atom below their measured enthalpies, and made volumes 5% too small, on average. Its competing phases and elements may have used any of our builds. Put on one zero, their energies agreed within 0.13 meV per atom in nine of ten, but about one magnetic run in fifty ended in another state."}, "notes": ["The hull is built from a list of measured and predicted phases of these elements, in the same method. Most of those were relaxed by a learned potential and then loosely by DFT, which in a few left the potential's cell as it was.", "The formation energy leaves out zero-point energy, which matters with so much hydrogen, and in our tests those of compounds rich in N–H bonds lay 0.06 to 0.19 eV per atom below their measured enthalpies.", "The cohesive energy is relative to free atoms, and not to free molecules.", "An organic compound can lie far above the hull and still keep, since its bonds change only over high barriers.", "The groups are judged by their atoms' distances, and leave out bonds to metals.", "A label such as C1 counts that element's sites, in the structure's order.", "The formation energy is relative to graphite, H₂ molecules, O₂ molecules, N₂ molecules, Cl₂ molecules and F₂ molecules.", "Our list of phases has no other structure of this formula, so none was compared.", "In a crystal of molecules, the gap in r²SCAN+rVV10 was typically 35 to 45% narrower than by G₀W₀ in our tests."], "structure": {"cell": {"a": 8.57, "b": 10.387, "c": 10.626, "alpha": 61.78, "beta": 79.26, "gamma": 71.67}, "sites": [["C", "2i", -0.0164, 0.2587, 0.2473], ["C", "2i", 0.0521, 0.3807, 0.1912], ["C", "2i", 0.0348, 0.1489, 0.1976], ["C", "2i", 0.079, 0.7229, 0.247], ["C", "2i", 0.1026, 0.6798, 0.3894], ["C", "2i", 0.1729, 0.3913, 0.0834], ["C", "2i", 0.1557, 0.1663, 0.089], ["C", "2i", 0.1827, 0.3072, 0.538], ["C", "2i", 0.2122, 0.7383, 0.1487], ["C", "2i", 0.2292, 0.2853, 0.0295], ["C", "2i", 0.2593, 0.6537, 0.4306], ["C", "2i", 0.2596, 0.14, 0.592], ["C", "2i", 0.2663, 0.0697, 0.5062], ["C", "2i", 0.3262, 0.0498, 0.7257], ["C", "2i", 0.3354, 0.9159, 0.5559], ["C", "2i", 0.3405, 0.311, 0.8975], ["C", "2i", 0.369, 0.7125, 0.1893], ["C", "2i", 0.3916, 0.67, 0.3323], ["C", "2i", 0.3969, 0.8375, 0.6922], ["H", "2i", 0.0105, 0.467, 0.2285], ["H", "2i", 0.0402, 0.2587, 0.7883], ["H", "2i", -0.0161, 0.0522, 0.2409], ["H", "2i", 0.1103, 0.7514, 0.6674], ["H", "2i", 0.192, 0.348, 0.613], ["H", "2i", 0.1936, 0.7706, 0.0384], ["H", "2i", 0.2178, 0.1363, 0.4004], ["H", "2i", 0.2434, 0.369, 0.4365], ["H", "2i", 0.2773, 0.6146, 0.5426], ["H", "2i", 0.3256, 0.0986, 0.7964], ["H", "2i", 0.3437, 0.858, 0.4919], ["H", "2i", 0.4631, 0.7777, 0.979], ["H", "2i", 0.5124, 0.6471, 0.3665], ["O", "2i", 0.0153, 0.3456, 0.5028], ["O", "2i", 0.278, 0.3665, 0.7817], ["N", "2i", 0.3941, 0.9, 0.776], ["N", "2i", 0.4971, 0.7302, 0.0826], ["Cl", "2i", 0.4849, 0.6443, 0.7582], ["F", "2i", 0.2359, 0.5115, 0.0234], ["F", "2i", 0.2052, 0.0646, 0.0354]], "relaxed_in": "r²SCAN+rVV10", "before_relaxation": {"source": "a measured one from the Crystallography Open Database", "space_group": "P-1", "cell": {"a": 8.817, "b": 10.704, "c": 10.845, "alpha": 61.94, "beta": 77.6, "gamma": 69.64}, "sites": [["C", "2i", 0.0018, 0.2474, 0.2461], ["C", "2i", 0.0578, 0.3683, 0.1918], ["C", "2i", 0.0597, 0.1434, 0.1949], ["C", "2i", 0.0809, 0.7233, 0.2442], ["C", "2i", 0.099, 0.682, 0.3829], ["C", "2i", 0.173, 0.3833, 0.0839], ["C", "2i", 0.1761, 0.164, 0.0861], ["C", "2i", 0.1851, 0.297, 0.5475], ["C", "2i", 0.214, 0.7363, 0.1493], ["C", "2i", 0.237, 0.2833, 0.0264], ["C", "2i", 0.2489, 0.6551, 0.4242], ["C", "2i", 0.2607, 0.1324, 0.5999], ["C", "2i", 0.268, 0.063, 0.5171], ["C", "2i", 0.326, 0.0449, 0.7279], ["C", "2i", 0.3362, 0.9136, 0.5653], ["C", "2i", 0.3479, 0.3114, 0.8959], ["C", "2i", 0.3644, 0.7102, 0.1899], ["C", "2i", 0.3813, 0.6688, 0.3295], ["C", "2i", 0.3961, 0.8378, 0.6957], ["H", "2i", 0.0184, 0.4382, 0.2276], ["H", "2i", 0.0198, 0.2578, 0.7851], ["H", "2i", 0.0213, 0.0612, 0.2327], ["H", "2i", 0.0773, 0.7644, 0.6805], ["H", "2i", 0.1861, 0.3263, 0.6194], ["H", "2i", 0.2019, 0.7631, 0.0563], ["H", "2i", 0.2264, 0.1181, 0.429], ["H", "2i", 0.2488, 0.3479, 0.4659], ["H", "2i", 0.2609, 0.6273, 0.5176], ["H", "2i", 0.323, 0.0902, 0.7839], ["H", "2i", 0.3418, 0.8652, 0.5115], ["H", "2i", 0.468, 0.765, 0.999], ["H", "2i", 0.4817, 0.6503, 0.359], ["O", "2i", 0.0217, 0.3398, 0.5115], ["O", "2i", 0.2899, 0.3655, 0.7834], ["N", "2i", 0.3942, 0.898, 0.7777], ["N", "2i", 0.4945, 0.7269, 0.0855], ["Cl", "2i", 0.4834, 0.6484, 0.76], ["F", "2i", 0.2266, 0.5035, 0.0263], ["F", "2i", 0.2339, 0.0651, 0.0316]]}}, "values": {"formation_energy_eV_per_atom": -0.202, "energy_above_hull_meV_per_atom": 313, "cohesive_energy_eV_per_atom": 5.21, "band_gap_eV": 2.77, "gap_is_direct": false, "least_direct_gap_eV": 2.78, "density_g_per_cm3": 1.57, "volume_Å3_per_atom": 10.13, "magnetic_order": "none", "covalent_groups_of_non_metals_per_formula_unit": {"C19H13ClF2N2O2": 1}, "dimensions_of_bonding": 0, "is_polar": false, "nearest_neighbours_Å": {"H–N": 1.03, "C–H": 1.08, "C–O": 1.23, "C–N": 1.32, "C–F": 1.34, "C–C": 1.38, "C–Cl": 1.73}, "neighbours": {"C1, C2, C3, C4, C9, C11, C13, C15 and C18": "1 H at 1.08 to 1.09 Å and 2 C at 1.38 to 1.40 Å (C–C–C 117 to 121°)", "C5": "1 O at 1.36 Å and 2 C at 1.40 Å", "C6 and C7": "1 F at 1.34 to 1.35 Å and 2 C at 1.38 to 1.39 Å", "C8": "2 H at 1.09 Å (108° apart), 1 O at 1.43 Å and 1 C at 1.50 Å (O–C–C 111°)", "C10 and C12": "3 C at 1.39 to 1.50 Å", "C14": "1 H at 1.09 Å, 1 N at 1.34 Å and 1 C at 1.39 Å (N–C–C 123°)", "C16": "1 O at 1.23 Å, 1 N at 1.35 Å and 1 C at 1.50 Å", "C17": "2 C at 1.39 and 1.40 Å and 1 N at 1.41 Å", "C19": "1 N at 1.32 Å, 1 C at 1.39 Å (N–C–C 125°) and 1 Cl at 1.73 Å", "H1, H2, H3, H4, H5, H6, H7, H8, H9, H10, H11 and H13": "1 C at 1.08 to 1.09 Å", "H12": "1 N at 1.03 Å, facing 1 N at 2.01 Å (N–H···N 172°)", "O1": "2 C at 1.36 and 1.43 Å (119° apart)", "O2": "1 C at 1.23 Å", "N1": "2 C at 1.32 and 1.34 Å (117° apart)", "N2": "1 H at 1.03 Å and 2 C at 1.35 and 1.41 Å (C–N–C 127°)", "Cl": "1 C at 1.73 Å", "F1 and F2": "1 C at 1.34 to 1.35 Å"}, "lowest_mixture_of_other_formulas": [{"formula": "C", "share_of_atoms": 0.487}, {"formula": "NH4HF2", "space_group": "Pmna", "share_of_atoms": 0.205, "formation_energy_eV_per_atom": -1.183, "structure_is_from": "the Materials Project"}, {"formula": "H2O", "space_group": "R-3", "share_of_atoms": 0.154, "formation_energy_eV_per_atom": -1.067, "structure_is_from": "the Materials Project"}, {"formula": "NH4Cl", "space_group": "P-43m", "share_of_atoms": 0.154, "formation_energy_eV_per_atom": -0.706, "structure_is_from": "the Materials Project"}], "energy_above_that_mixture_meV_per_atom": 313}, "measured": ["Measured at 298 K: a = 8.817 Å, b = 10.704 Å, c = 10.845 Å, α = 61.94°, β = 77.60° and γ = 69.64° (Liang et al., Acta Crystallographica E, 2016; COD 2241436). The relaxed volume is 6.5% smaller. In the measured cell, the relaxed fractional coordinates put every atom but H within 0.25 Å of its measured place, and every H within 0.36 Å. A measured place of H is often rough, above all where it was found with X-rays, which hardly see H and put it too near the atom that it is bonded to."], "notes_on_the_results": {"notes": ["DFT reaches this structure both by itself and after a learned potential has taken the relaxation's first steps. No distortion of lower symmetry was looked for, except any that an order of spins or orbitals brings, so the crystal may be unstable against one.", "Its volume ends 6% smaller than in the measured structure from which it began. The calculation leaves out thermal and zero-point expansion.", "The strongest bonds, judged by their lengths, form separate C₁₉H₁₃O₂N₂ClF₂ groups, and the shortest contact between those is H–N at 2.01 Å. Between atoms other than H it is C–F at 3.00 Å.", "No moments survive from a start with parallel spins.", "The band gap is indirect, from the zone-boundary point k = (0.5, 0.5, 0) to the zone-boundary point k = (0.5, 0.5, 0.5). The least direct gap lies at a point near k = (0.48, 0.49, 0.31). Here k is in the reciprocal axes of the conventional cell."]}, "run_times": {"relaxation_and_ground_state": ["The learned potential PET-MAD, first guess at the structure, which DFT may not use (78 atoms): 87 s on 4 vCPUs (AMD EPYC).", "r²SCAN+rVV10 single point, 2 runs (78 atoms, 12 k-points, spin-polarised): 16 to 31 s each on 16 vCPUs (Intel Xeon).", "r²SCAN+rVV10 relaxation, 5 runs (78 atoms): from 11 s (18 k-points, 2 steps) to 49 s (12 k-points, 15 steps) on 16 vCPUs (Intel Xeon), summing to 2.9 min.", "r²SCAN+rVV10 single point with band energies, 3 runs (78 atoms, 18 k-points): from 46 s (bands at 45 k-points) to 51 s (bands at 70 k-points) on 16 vCPUs (Intel Xeon), summing to 2.4 min.", "Together these used 1.7 vCPU-hours."]}}